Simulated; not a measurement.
{"material": "amorphous Al₀.₉Ga₀.₁O₁.₅ on Si", "family": "amorphous insulators on silicon, germanium and other cubic channels", "design": {"channel": "Si", "host": "Al", "guest": "Ga", "share": 0.1, "nitrogen": 0}, "what": "one cell of amorphous Al₀.₉Ga₀.₁O₁.₅", "formula": "Al45Ga5O75", "method": "Quenched from the melt with the learned potential PET-MAD, which also gave the vibrations, and relaxed with its cell in r²SCAN (our DFT code). The gap with vibrations is from one snapshot, so its difference from the gap at rest is noisy. A gap is at Γ. It passes over one filled level for every 20 anions, and up to as many empty ones that are spread over fewer than ten atoms. Our DFT code is version 0.2.0, and VASP is version 6.6.1, in our patched build r10. PET-MAD gives forces in two ways, as the gradient of its energy and by a quicker direct prediction, which needn't agree with it. This cell was quenched with the gradient, and the glasses in the method's own check against measurements with the direct forces. The optical permittivity is from r²SCAN in VASP.", "check_against_measurements": {"summary": "This method failed its check, against internal photoemission from one group on 12 channels and photoemission from seven groups on silicon. Between channels, a change in the insulator's conduction edge over the channel's valence edge was 0.68 eV off (root mean square), where 0.5 was allowed and predicting no change gives 0.70. A change of insulator was 0.69 eV off for electrons, against 0.64, and 0.87 for holes, against 0.92. Without silica, both were about twice as far off as predicting no change. Against internal photoemission, the conduction edges of insulators other than silica lay 0.5 eV too low on silicon, on average, and 0.5 eV too high on germanium. Barriers for holes were 0.7 eV too high on average, and Al₂O₃'s and HfO₂'s on silicon 0.9 to 2.3 eV too high. Nine of the alloy channels weren't compared, SiGe among them. The channel's gap, which the barrier for electrons subtracts, is unchecked, as are the density, the permittivity and the bonds.", "properties": {}}, "caveats": ["By our own rule, a cell is partly crystallised if its cations' strongest Bragg peak is over half a perfect crystal's. Glassy ones have 0.15 to 0.4 of it, and some lie between.", "The hybrid's gaps of these glasses can miss those of real films by about 2 eV either way. Silica's is 9.9 eV against a measured 8.9 (Afanas'ev and Stesmans, 2000)."], "quench_ps": 13.8, "partly_crystallised": false, "density_g_cm3": 3.155, "optical_permittivity_zz": 2.733, "gap_ev": {"r2scan": 4.187, "hse06": 5.3, "dielectric_dependent_pbe0": 7.23, "dielectric_dependent_pbe0_with_vibrations": 6.869}, "cations": {"Al": {"anions_around": 4.422, "median_bond_angstrom": 1.795}, "Ga": {"anions_around": 4.4, "median_bond_angstrom": 1.859}}, "largest_force_left_ev_angstrom": 0.022, "structure_from_learned_potential": {"lattice_angstrom": [[11.409, 0.0, 0.0], [0.0, 11.409, 0.0], [0.0, 0.0, 11.409]], "sites_fractional": [["O", 0.5563, 0.6239, 0.0735], ["O", 0.5609, 0.3058, 0.5075], ["Ga", 0.3239, 0.5288, 0.0288], ["O", 0.8241, 0.6643, 0.1488], ["Al", 0.6734, 0.4025, 0.4584], ["O", 0.9019, 0.0666, 0.7189], ["O", 0.1301, 0.1857, 0.587], ["Al", 0.5774, 0.9818, 0.6206], ["Al", 0.7006, 0.9429, 0.9867], ["O", 0.3331, 0.8734, 0.3896], ["O", 0.9253, 0.0995, 0.4707], ["O", 0.4258, 0.7088, 0.5276], ["Al", 0.1448, 0.103, 0.2185], ["Al", 0.8533, 0.5974, 0.4451], ["O", 0.766, 0.2195, 0.8787], ["Al", 0.4064, 0.3195, 0.5113], ["O", 0.5396, 0.7449, 0.3019], ["Ga", 0.4069, 0.7606, 0.6882], ["O", 0.8475, 0.8717, 0.3396], ["Al", 0.976, 0.7975, 0.5776], ["O", 0.8399, 0.8694, 0.5717], ["O", 0.1169, 0.7734, 0.9715], ["O", 0.7541, 0.2818, 0.3765], ["Al", 0.2143, 0.8467, 0.4791], ["O", 0.7189, 0.6129, 0.9279], ["O", 0.8736, 0.4016, 0.1748], ["Al", 0.5933, 0.6035, 0.3756], ["O", 0.1815, 0.3816, 0.752], ["O", 0.5947, 0.8837, 0.4907], ["O", 0.6792, 0.9291, 0.7224], ["O", 0.6667, 0.3929, 0.973], ["Al", 0.4634, 0.6618, 0.1916], ["Al", 0.8446, 0.9139, 0.7342], ["O", 0.5843, 0.5293, 0.5181], ["O", 0.9604, 0.5742, 0.3347], ["O", 0.9657, 0.3001, 0.6482], ["Al", 0.2907, 0.9619, 0.7355], ["Al", 0.114, 0.3411, 0.6177], ["O", 0.5212, 0.089, 0.289], ["O", 0.1587, 0.0572, 0.3768], ["Al", 0.6847, 0.7111, 0.0437], ["O", 0.0658, 0.5893, 0.1194], ["Al", 0.6541, 0.7917, 0.7875], ["Ga", 0.2474, 0.2832, 0.1191], ["O", 0.394, 0.3241, 0.6899], ["O", 0.2643, 0.7935, 0.7531], ["Al", 0.0086, 0.9915, 0.3883], ["O", 0.2035, 0.566, 0.3233], ["Al", 0.5842, 0.5164, 0.9345], ["O", 0.7127, 0.8508, 0.1176], ["Al", 0.3164, 0.5965, 0.5399], ["O", 0.2325, 0.9639, 0.5886], ["Al", 0.8414, 0.6172, 0.8295], ["Al", 0.6428, 0.2331, 0.9875], ["O", 0.0085, 0.3948, 0.9822], ["O", 0.5178, 0.2293, 0.9005], ["O", 0.6896, 0.0883, 0.5192], ["O", 0.0467, 0.1707, 0.8678], ["O", 0.7991, 0.7508, 0.7654], ["O", 0.7286, 0.6854, 0.4246], ["O", 0.5334, 0.125, 0.6759], ["Al", 0.8403, 0.8132, 0.1969], ["Al", 0.0886, 0.5808, 0.4427], ["O", 0.1038, 0.4521, 0.5205], ["O", 0.1942, 0.6891, 0.5144], ["O", 0.457, 0.5536, 0.3005], ["Al", 0.4006, 0.1711, 0.3217], ["Al", 0.0905, 0.8789, 0.0867], ["O", 0.0595, 0.8691, 0.4673], ["O", 0.2101, 0.533, 0.9187], ["O", 0.9857, 0.6309, 0.8595], ["Al", 0.4694, 0.8209, 0.4199], ["Ga", 0.1073, 0.3244, 0.8843], ["O", 0.0054, 0.8401, 0.7211], ["Al", 0.335, 0.4603, 0.3163], ["Al", 0.7841, 0.132, 0.4052], ["Al", 0.8881, 0.0492, 0.152], ["O", 0.6209, 0.8222, 0.9324], ["O", 0.6525, 0.2626, 0.1512], ["O", 0.3732, 0.5626, 0.6853], ["O", 0.3352, 0.458, 0.4821], ["Ga", 0.7184, 0.3653, 0.8172], ["O", 0.131, 0.8064, 0.2154], ["O", 0.9005, 0.1632, 0.0518], ["Al", 0.1204, 0.8193, 0.8217], ["Al", 0.2269, 0.0952, 0.5084], ["O", 0.6459, 0.0735, 0.044], ["Al", 0.1797, 0.6643, 0.2046], ["Al", 0.3297, 0.4441, 0.783], ["O", 0.551, 0.6978, 0.7273], ["O", 0.7325, 0.3036, 0.6571], ["O", 0.9993, 0.0561, 0.2508], ["Al", 0.0853, 0.6114, 0.9655], ["O", 0.2351, 0.2483, 0.9639], ["O", 0.6776, 0.48, 0.3168], ["O", 0.933, 0.9025, 0.1082], ["O", 0.4265, 0.4843, 0.9144], ["O", 0.2942, 0.1563, 0.2093], ["O", 0.3565, 0.1685, 0.4792], ["O", 0.5978, 0.4749, 0.7747], ["O", 0.9656, 0.652, 0.5346], ["Al", 0.5382, 0.5559, 0.6625], ["Al", 0.4378, 0.1953, 0.7792], ["Al", 0.9674, 0.2993, 0.0938], ["O", 0.4021, 0.3224, 0.3391], ["Al", 0.6317, 0.1138, 0.1939], ["O", 0.7706, 0.0773, 0.2565], ["O", 0.306, 0.4261, 0.1541], ["O", 0.1657, 0.9639, 0.8394], ["O", 0.8344, 0.4759, 0.7653], ["O", 0.321, 0.6618, 0.1275], ["O", 0.1507, 0.0253, 0.0693], ["O", 0.4413, 0.9185, 0.683], ["Al", 0.7354, 0.3583, 0.2375], ["Al", 0.8897, 0.1215, 0.8768], ["O", 0.8108, 0.466, 0.51], ["O", 0.3165, 0.102, 0.8039], ["Al", 0.1839, 0.0962, 0.9171], ["Al", 0.9752, 0.1473, 0.6133], ["Al", 0.9277, 0.5522, 0.1851], ["Al", 0.6333, 0.2064, 0.5976], ["Al", 0.7447, 0.8392, 0.4548], ["Al", 0.8532, 0.3983, 0.6372], ["O", 0.0944, 0.2536, 0.1743], ["O", 0.8268, 0.974, 0.8997]]}, "structure_after_r2scan": {"lattice_angstrom": [[11.319, -0.067, 0.31], [-0.067, 11.441, -0.095], [0.31, -0.095, 11.237]], "sites_fractional": [["O", 0.561, 0.6164, 0.0814], ["O", 0.5569, 0.3049, 0.515], ["Ga", 0.3316, 0.531, 0.0303], ["O", 0.8282, 0.6649, 0.1508], ["Al", 0.6735, 0.4032, 0.4684], ["O", 0.9001, 0.0648, 0.7174], ["O", 0.1278, 0.1867, 0.5757], ["Al", 0.5789, 0.9873, 0.6273], ["Al", 0.6976, 0.9391, 0.9912], ["O", 0.3351, 0.8622, 0.381], ["O", 0.924, 0.0978, 0.467], ["O", 0.4261, 0.7107, 0.5266], ["Al", 0.1477, 0.1077, 0.2163], ["Al", 0.8477, 0.6075, 0.4448], ["O", 0.7656, 0.2176, 0.8698], ["Al", 0.4017, 0.3189, 0.5197], ["O", 0.5471, 0.7421, 0.301], ["Ga", 0.4075, 0.7612, 0.6894], ["O", 0.8579, 0.8758, 0.3386], ["Al", 0.9719, 0.802, 0.577], ["O", 0.8376, 0.8743, 0.5709], ["O", 0.1323, 0.7673, 0.9743], ["O", 0.7546, 0.2826, 0.376], ["Al", 0.2145, 0.8382, 0.4775], ["O", 0.7357, 0.6108, 0.9335], ["O", 0.8733, 0.4031, 0.1758], ["Al", 0.588, 0.603, 0.3829], ["O", 0.1769, 0.3878, 0.7424], ["O", 0.5945, 0.8895, 0.4906], ["O", 0.6741, 0.9285, 0.7297], ["O", 0.6732, 0.3904, 0.9673], ["Al", 0.4613, 0.6601, 0.2005], ["Al", 0.8425, 0.9164, 0.7365], ["O", 0.5757, 0.528, 0.5239], ["O", 0.9599, 0.5824, 0.3329], ["O", 0.9649, 0.2922, 0.6633], ["Al", 0.2826, 0.9562, 0.7325], ["Al", 0.112, 0.3397, 0.6121], ["O", 0.5165, 0.0885, 0.2901], ["O", 0.1604, 0.0517, 0.3686], ["Al", 0.6905, 0.7081, 0.0507], ["O", 0.0691, 0.5836, 0.1144], ["Al", 0.6523, 0.7897, 0.7912], ["Ga", 0.2519, 0.2856, 0.1076], ["O", 0.3935, 0.3252, 0.7028], ["O", 0.2554, 0.7876, 0.7425], ["Al", 0.0049, 0.9822, 0.3805], ["O", 0.1916, 0.5543, 0.3235], ["Al", 0.5954, 0.5153, 0.9357], ["O", 0.7202, 0.8508, 0.1213], ["Al", 0.3195, 0.5934, 0.5418], ["O", 0.2312, 0.9609, 0.5836], ["Al", 0.855, 0.6226, 0.8223], ["Al", 0.6393, 0.234, 0.9844], ["O", 0.0069, 0.3952, 0.9746], ["O", 0.5034, 0.2266, 0.9197], ["O", 0.6883, 0.0903, 0.523], ["O", 0.048, 0.1629, 0.8656], ["O", 0.799, 0.7505, 0.7628], ["O", 0.7236, 0.6917, 0.4266], ["O", 0.536, 0.1294, 0.6893], ["Al", 0.8492, 0.8143, 0.1935], ["Al", 0.0791, 0.5779, 0.4484], ["O", 0.0457, 0.4485, 0.5319], ["O", 0.1926, 0.6793, 0.5153], ["O", 0.4405, 0.5619, 0.32], ["Al", 0.4007, 0.1795, 0.3189], ["Al", 0.1025, 0.8772, 0.0864], ["O", 0.0616, 0.8656, 0.4629], ["O", 0.2217, 0.5275, 0.9145], ["O", 0.0042, 0.6506, 0.8487], ["Al", 0.4728, 0.8238, 0.4189], ["Ga", 0.1037, 0.3163, 0.8731], ["O", 0.0008, 0.8467, 0.7193], ["Al", 0.3256, 0.4561, 0.3191], ["Al", 0.7855, 0.1339, 0.4039], ["Al", 0.8932, 0.049, 0.1476], ["O", 0.6208, 0.8142, 0.942], ["O", 0.6517, 0.2625, 0.1511], ["O", 0.3741, 0.5609, 0.6871], ["O", 0.3007, 0.4447, 0.4975], ["Ga", 0.74, 0.3689, 0.8073], ["O", 0.1246, 0.8018, 0.218], ["O", 0.8986, 0.1648, 0.0495], ["Al", 0.1079, 0.8072, 0.8209], ["Al", 0.2251, 0.0892, 0.5014], ["O", 0.6425, 0.072, 0.0424], ["Al", 0.1736, 0.6596, 0.2079], ["Al", 0.3225, 0.4484, 0.7903], ["O", 0.5472, 0.6986, 0.7323], ["O", 0.7429, 0.3145, 0.6409], ["O", 0.9998, 0.0598, 0.2477], ["Al", 0.0947, 0.61, 0.9595], ["O", 0.2354, 0.2525, 0.9509], ["O", 0.6693, 0.4786, 0.3197], ["O", 0.9435, 0.9034, 0.1012], ["O", 0.4371, 0.4897, 0.9121], ["O", 0.2965, 0.1686, 0.2066], ["O", 0.3534, 0.1703, 0.4784], ["O", 0.6179, 0.4815, 0.7737], ["O", 0.9575, 0.6569, 0.538], ["Al", 0.5388, 0.5536, 0.674], ["Al", 0.4312, 0.1976, 0.7927], ["Al", 0.968, 0.3007, 0.0914], ["O", 0.4074, 0.3299, 0.3445], ["Al", 0.6327, 0.1141, 0.1939], ["O", 0.7694, 0.0755, 0.2545], ["O", 0.3114, 0.4257, 0.1539], ["O", 0.1573, 0.9543, 0.8429], ["O", 0.8575, 0.4823, 0.7547], ["O", 0.3219, 0.6611, 0.1336], ["O", 0.1618, 0.0253, 0.0692], ["O", 0.438, 0.9196, 0.6844], ["Al", 0.7314, 0.3585, 0.2391], ["Al", 0.8882, 0.1202, 0.875], ["O", 0.807, 0.4759, 0.5052], ["O", 0.3108, 0.0964, 0.8021], ["Al", 0.1823, 0.0907, 0.9142], ["Al", 0.971, 0.1471, 0.6091], ["Al", 0.9272, 0.5517, 0.1847], ["Al", 0.6352, 0.2125, 0.6038], ["Al", 0.7449, 0.8449, 0.4552], ["Al", 0.8867, 0.4125, 0.6147], ["O", 0.0949, 0.2561, 0.1671], ["O", 0.827, 0.9716, 0.9016]]}, "run_times": ["r²SCAN and HSE06 on the channel's crystal in our DFT code (8 atoms): 26 s on 16 vCPUs (Intel Xeon).", "melt and quench of the insulator on the channel with PET-MAD, 10 runs (239 atoms): 1,036 to 1,414 s each on 16 vCPUs (AMD EPYC).", "r²SCAN relaxation of the stack in our DFT code, 10 runs (239 atoms): 105 to 224 s each on 16 vCPUs (Intel Xeon).", "melt, quench and vibrations of the glass with PET-MAD, on its energy's gradient, 6 runs (125 atoms): 6,760 to 6,919 s each on 4 vCPUs (AMD EPYC).", "r²SCAN relaxation of the glass in our DFT code, 6 runs (125 atoms): 109 to 301 s each on 16 vCPUs (AMD EPYC).", "levels of the glass in our DFT code, once with HSE06 and twice with dielectric-dependent PBE0, 6 runs (125 atoms): 171 to 451 s each on 16 vCPUs (AMD EPYC, Intel Xeon)."]}